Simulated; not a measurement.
{"formula": "Ba2RhPdBi4", "space_group": "Amm2", "property": "optical response and colour of a metal", "method": {"name": "r²SCAN+rVV10", "program": "dft", "known_error": "In our tests on 21 metals, its reflectance near 633 nm missed the measured one by 4 percentage points in the median, but by 19 to 28 in copper, TiN and AuAl₂, and in an earlier test by 38 in VN."}, "notes": ["The spectrum is that of independent particles, without local fields or spin–orbit coupling. The free electrons' damping isn't calculated, but taken as 0.1 eV. The transitions between bands are smeared by 0.1 eV, and their lifetimes, which would smooth peaks and dips, are left out.", "A reflectance is a flat surface's at normal incidence, and the colour is that of its mirror reflection in daylight. They and ε are means over polarisations. The film is free-standing and has that mean ε, and the sunlight is AM1.5G. The sphere is far smaller than the wavelength, and a value for a range is a mean over photon energy.", "The lowest plasmon is taken as the first energy at which ε₁ rises through zero with an ε₂ under 2, or under 5 if that zero is sharp. The strongest peak of energy loss can lie far higher. Over 8 eV ε₁ often grazes zero, so the plasmon can be many eV wide, and another zero could have counted. Its energy hasn't been tested against measurement."], "structure": {"cell": {"a": 5.046, "b": 4.958, "c": 19.21}, "sites": [["Ba", "2a", 0, 0, 0], ["Ba", "2b", 0.5, 0, 0.2146], ["Rh", "2a", 0, 0, 0.7967], ["Pd", "2b", 0.5, 0, 0.4231], ["Bi", "2a", 0, 0, 0.3577], ["Bi", "2a", 0, 0, 0.6586], ["Bi", "2b", 0.5, 0, 0.5639], ["Bi", "2b", 0.5, 0, 0.8553]], "relaxed_in": "r²SCAN+rVV10", "starting_structure": "a calculated one from the Open Quantum Materials Database"}, "values": {"unscreened_plasma_energy_of_free_electrons_eV": 2.96, "least_unscreened_plasma_energy_over_polarisations_eV": 1.95, "polarisation_of_plasmon_and_onset": "along b", "lowest_plasmon_eV": 11.34, "interband_onset_eV": null, "reflectance_percent": {"450 nm": 42, "550 nm": 44, "633 nm": 49, "650 nm": 50}, "permittivity_at_633_nm": {"ε1": -1.2, "ε2": 14}, "interband_ε2": {"0.5 eV": 54, "0.75 eV": 41, "1 eV": 31, "1.25 eV": 22, "1.5 eV": 18, "2 eV": 13, "3 eV": 8.9, "5 eV": 7.7}, "plasmonic_quality_−ε1/ε2_at_633_nm": 0.09, "colour_CIELAB": {"L*": 73, "a*": 3, "b*": 3, "C*": 4}, "sunlight_absorbed_by_an_opaque_piece_percent": 47, "daylight_through_a_10_nm_film_percent": 35, "width_of_hyperbolic_range_eV": 0.0, "absorption_of_a_small_sphere_in_water_um2_per_um3": {"400 to 700 nm": 21, "700 to 1350 nm": 7.4}, "mean_interband_ε2_from_800_to_2500_nm": 31}, "ground_state": {"method": "r²SCAN+rVV10", "program": "dft", "energy_above_hull_meV_per_atom": 0, "magnetic_order": "none"}, "notes_on_the_results": {"notes": ["The free electrons' plasma energy is 2.96 eV (2.7 along a, 3.9 along b and 2.0 along c). The plasmon is given for light polarised along b, where the crystal conducts best. That polarisation's ε₁ first rises through zero at 1.98 eV, but with an ε₂ of 8.2 that is too damped to count as a plasmon. The lowest zero that is sharp, or has little loss, is the plasmon at 11.34 eV.", "For light polarised along b, the ε₂ of the transitions between bands is already over 1 at 0.3 eV, the lowest energy that is looked at, so no onset is given. A clear window, in which it stays under 1 just above the plasmon, is looked for only where the plasmon lies under 5 eV.", "At 633 nm, by axis, ε is −5.2 + 13i along a, −0.10 + 8.3i along b and 1.5 + 20i along c. Depending on the polarisation, it reflects 56% along a, 39% along b and 52% along c, a contrast of 17 points.", "The absorption of a small sphere of it in water has no strong, clear peak between 0.5 and 5 eV, but rises to 62 μm² per μm³ by 5 eV. The sphere's plasmon needs ε₁ near −3.5 and a small ε₂.", "From 0.3 eV, the lowest energy that is looked at, to 4.39 eV, ε₁ is negative for one polarisation and positive for another, and that is the widest of several such stretches. But to count as hyperbolic it has to be larger in size than ε₂ in both, and no such range is 0.05 eV wide. Within that stretch it comes nearest at 1.00 eV, where ε is −14 + 48i along a, −16 + 19i along b and 12 + 28i along c."]}, "run_times": {"this_property": ["r²SCAN+rVV10 single point with independent-particle optics (8 atoms, 280 k-points, 86 empty bands, k·p interpolation between the k-points): 42 min on 4 vCPUs (AMD EPYC)."]}}